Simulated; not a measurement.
{"formula": "CaCuO2", "space_group": "C2/m", "property": "electric field gradients and quadrupole couplings", "method": {"name": "r²SCAN+U (U = 3 eV on Cu)", "program": "dft", "known_error": "In our tests on 74 crystals, none a known magnet or with a U, 83 quadrupole couplings lay typically 10% from the measured ones, but small ones can be far off, and in four salts with nearly degenerate d orbitals Fe's Mössbauer splittings were mostly 1.6 to 3 times too large."}, "notes": ["The gradients are for atoms at rest. Vzz is the tensor's principal value of largest size. A coupling is the size of eQVzz/h, for the isotope's tabulated quadrupole moment Q (Stone, IAEA, INDC(NDS)-0833, 2021).", "The gradients are those of the magnetic state, whose order, uneven filling of the orbitals or slight distortion can give a site a gradient or an asymmetry that the structure's symmetry forbids. Where it makes a site's atoms differ, the largest is given. An NQR line leaves out the hyperfine field of that order, which would split it.", "The remaining notes are on the crystal's structure and ground state.", "In our tests on ten oxides and oxychlorides of divalent Cu, the gap in r²SCAN with a U missed measured ones by 0.4 eV on average, and was from 1.0 too narrow to 0.4 too wide.", "r²SCAN+U can choose the wrong magnetic order, or give one to a crystal that really has none."], "caution": "The crystal's structure or ground state is in some doubt; see the notes after the results.", "structure": {"cell": {"a": 6.308, "b": 2.993, "c": 6.038, "beta": 121.58}, "sites": [["Ca", "2a", 0, 0, 0], ["Cu", "2c", 0, 0, 0.5], ["O", "4i", 0.4425, 0, 0.2562]], "relaxed_in": "r²SCAN+U (U = 3 eV on Cu)", "starting_structure": "a calculated one from the Alexandria database"}, "values": {"sites": {"Ca": {"Vzz_1e21_V_per_m2": -3.06, "asymmetry": 0.74, "isotope": "43Ca", "quadrupole_coupling_size_MHz": 3.02, "highest_NQR_line_MHz": 0.61}, "Cu": {"Vzz_1e21_V_per_m2": -9.08, "asymmetry": 0.31, "Vzz_axis": "at 90° to its shortest bond (to O)", "isotope": "63Cu", "quadrupole_coupling_size_MHz": 48.3, "highest_NQR_line_MHz": 24.5}, "O": {"Vzz_1e21_V_per_m2": -4.24, "asymmetry": 0.68, "isotope": "17O", "quadrupole_coupling_size_MHz": 2.62, "highest_NQR_line_MHz": 0.732}}}, "ground_state": {"method": "r²SCAN+U", "program": "dft", "energy_above_hull_meV_per_atom": 47, "magnetic_order": "antiferromagnetic"}, "notes_on_the_results": {"notes": ["By Löwdin's projections, Cu's d orbitals hold 9.31 electrons, and dxy + dx²−y² − (dxz + dyz)/2 − dz² is −0.59, with z along the axis of Vzz. These counts move charge from anions to cations, so they compare only between sites with like neighbours, and to about 0.03 electron. A positive imbalance makes Vzz more positive, but uneven p orbitals, which aren't counted, often outweigh it.", "The remaining notes are on the crystal's structure and ground state.", "Another structure of this formula, one from the Materials Project in space group P4/mmm, lies 34 meV per atom below the crystal.", "The electrons with a U may settle in several states, and this is the lowest that a search found in this cell."]}, "run_times": {"this_property": ["r²SCAN+U single point with electric field gradients (8 atoms, 405 k-points, spin-polarised): 13 s on 16 vCPUs (Intel Xeon).", "r²SCAN+U single point (8 atoms, 405 k-points, spin-polarised): 10 s on 16 vCPUs (Intel Xeon).", "Together these used 6.1 vCPU-minutes."]}}